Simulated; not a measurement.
{"formula": "Y3PdSn3", "space_group": "C2/m", "property": "Bader charges", "method": {"name": "r²SCAN, with Bader's analysis of the density", "program": "our DFT code", "known_error": "In our tests on over 100 crystals, our DFT code's and VASP's mean charges of an element differed by 0.01 e in the median, and by about 0.3 e at most, in perchlorates, where our DFT code's match a calculation with all the electrons."}, "notes": ["Sites are numbered by element in the order of the structure's list, and are given only where an element's atoms differ by 0.05 e or more.", "A Bader charge is not an oxidation state: in a salt it's usually smaller, and in an alloy it also counts how the atoms share the space.", "Our own script averages the atoms' charges, and gives any maximum of the density on a bond between two like atoms of a non-metal or metalloid to those atoms.", "Electrons between the atoms, as in an electride, count as an atom's unless the density has a maximum there.", "The values leave out spin–orbit coupling."], "values": {"mean_charges_e": {"Y": 1.59, "Pd": -1.18, "Sn": -1.2}, "charges_of_unlike_sites_e": {"Y1": 1.65, "Y2": 1.52, "Y3": 1.6, "Sn1": -0.57, "Sn2": -1.58, "Sn3": -1.44}, "mean_basin_volumes_Å3": {"Y": 17.7, "Pd": 24.8, "Sn": 33.1}}, "structure": {"cell": {"a": 11.188, "b": 4.524, "c": 14.813, "beta": 109.14}, "sites": [["Y", "4i", 0.0314, 0, 0.3824], ["Y", "4i", 0.0957, 0, 0.9212], ["Y", "4i", 0.2377, 0, 0.2303], ["Pd", "4i", 0.2608, 0, 0.6092], ["Sn", "4i", 0.3609, 0, 0.4552], ["Sn", "4i", 0.3687, 0, 0.9237], ["Sn", "4i", 0.4756, 0, 0.7647]], "relaxed_in": "r²SCAN", "starting_structure": "a calculated one from the Alexandria database"}, "ground_state": {"method": "r²SCAN", "program": "our DFT code", "energy_above_hull_meV_per_atom": 11, "magnetic_order": "none"}, "run_times": {"this_property": ["Our DFT code, r²SCAN single point with Bader charges (14 atoms, 288 k-points): 23 s on 16 vCPUs (AMD EPYC)."]}}